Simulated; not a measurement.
{"formula": "C19H8AuCl10Tl", "space_group": "P-1", "property": "relaxed structure and formation energy", "method": {"name": "r²SCAN+rVV10", "program": "dft", "known_error": "On molecular and organic crystals with hydrogen in our tests, none with a Hubbard U, it put 14 formation energies 0.1 eV per atom below their measured enthalpies, and made volumes 5% too small, on average. Its competing phases and elements may have used any of our builds. Put on one zero, their energies agreed within 0.13 meV per atom in nine of ten, but about one magnetic run in fifty ended in another state."}, "notes": ["The values with spin–orbit coupling rest on a further run, with no atom moved. All the others leave it out.", "The hull is built from a list of measured and predicted phases of these elements, in the same method. Most of those were relaxed by a learned potential and then loosely by DFT, which in a few left the potential's cell as it was.", "In our tests the cohesive energies of 22 transition metals missed by 0.4 eV per atom on average, and a compound carries its elements' errors in proportion.", "Without spin–orbit coupling, which lowers free atoms of Tl, Pb, Bi and Po, the cohesive energy is too high.", "The formation energy leaves out zero-point energy, which matters with so much hydrogen.", "The cohesive energy is relative to free atoms, and not to free molecules.", "An organic compound can lie far above the hull and still keep, since its bonds change only over high barriers.", "The groups are judged by their atoms' distances, and leave out bonds to metals.", "A label such as C1 counts that element's sites, in the structure's order.", "Our list of phases has no other structure of this formula, so none was compared.", "In a crystal of molecules, the gap in r²SCAN+rVV10 was typically 35 to 45% narrower than by G₀W₀ in our tests.", "With spin–orbit coupling a gap in r²SCAN+rVV10 is usually too narrow, so it needn't be nearer the real one than the gap without."], "caution": "Some of these results are doubtful; see the notes after them.", "structure": {"cell": {"a": 8.315, "b": 10.278, "c": 14.578, "alpha": 76.94, "beta": 75.61, "gamma": 80.12}, "sites": [["Tl", "2i", 0.0956, 0.2096, 0.1676], ["Au", "2i", 0.4199, 0.0607, 0.1017], ["C", "2i", 0.0098, 0.26, 0.3925], ["C", "2i", 0.0667, 0.0259, 0.3836], ["C", "2i", 0.0948, 0.9725, 0.6278], ["C", "2i", 0.1225, 0.1423, 0.3926], ["C", "2i", 0.1534, 0.7384, 0.6169], ["C", "2i", 0.1623, 0.7249, 0.2868], ["C", "2i", 0.2059, 0.8542, 0.6283], ["C", "2i", 0.2086, 0.836, 0.215], ["C", "2i", 0.2634, 0.6707, 0.3532], ["C", "2i", 0.2987, 0.1391, 0.4022], ["C", "2i", 0.3195, 0.5981, 0.0624], ["C", "2i", 0.3513, 0.8965, 0.2057], ["C", "2i", 0.3712, 0.7125, 0.9964], ["C", "2i", 0.3961, 0.2978, 0.9354], ["C", "2i", 0.4061, 0.7295, 0.348], ["C", "2i", 0.4138, 0.5354, 0.131], ["C", "2i", 0.441, 0.4135, 0.8686], ["C", "2i", 0.4464, 0.8406, 0.2751], ["C", "2i", 0.4877, 0.2306, 0.0041], ["H", "2i", 0.0493, 0.3512, 0.4004], ["H", "2i", 0.135, 0.0644, 0.6342], ["H", "2i", 0.1502, 0.9324, 0.3878], ["H", "2i", 0.2397, 0.6467, 0.6144], ["H", "2i", 0.3324, 0.8527, 0.6364], ["H", "2i", 0.3146, 0.2277, 0.4269], ["H", "2i", 0.3351, 0.0493, 0.4528], ["H", "2i", 0.3868, 0.1347, 0.333], ["Cl", "2i", 0.0167, 0.3436, 0.7045], ["Cl", "2i", 0.0761, 0.9049, 0.1359], ["Cl", "2i", 0.1417, 0.535, 0.0606], ["Cl", "2i", 0.2112, 0.5338, 0.4418], ["Cl", "2i", 0.2176, 0.235, 0.9318], ["Cl", "2i", 0.2544, 0.7892, 0.9107], ["Cl", "2i", 0.3214, 0.4932, 0.7867], ["Cl", "2i", 0.3516, 0.3977, 0.2159], ["Cl", "2i", 0.3785, 0.087, 0.728], ["Cl", "2i", 0.4715, 0.3364, 0.5696]], "relaxed_in": "r²SCAN+rVV10", "before_relaxation": {"source": "a measured one from the Crystallography Open Database", "space_group": "P-1", "cell": {"a": 8.405, "b": 10.477, "c": 14.754, "alpha": 76.35, "beta": 77.14, "gamma": 80.21}, "sites": [["Tl", "2i", 0.1051, 0.2106, 0.1651], ["Au", "2i", 0.4185, 0.0597, 0.1027], ["C", "2i", 0.0157, 0.2587, 0.3925], ["C", "2i", 0.0752, 0.0327, 0.3821], ["C", "2i", 0.0799, 0.966, 0.6345], ["C", "2i", 0.1261, 0.1447, 0.3949], ["C", "2i", 0.1414, 0.7384, 0.622], ["C", "2i", 0.1655, 0.7294, 0.2828], ["C", "2i", 0.189, 0.8513, 0.6366], ["C", "2i", 0.2098, 0.8386, 0.2124], ["C", "2i", 0.2634, 0.6746, 0.3496], ["C", "2i", 0.2984, 0.1402, 0.4118], ["C", "2i", 0.3242, 0.6058, 0.0583], ["C", "2i", 0.3513, 0.8978, 0.2048], ["C", "2i", 0.374, 0.7181, 0.9929], ["C", "2i", 0.3965, 0.294, 0.937], ["C", "2i", 0.4044, 0.7301, 0.3464], ["C", "2i", 0.4166, 0.5428, 0.1269], ["C", "2i", 0.4403, 0.4073, 0.8716], ["C", "2i", 0.4443, 0.8395, 0.2741], ["C", "2i", 0.4853, 0.2269, 0.0065], ["H", "2i", 0.0484, 0.336, 0.4008], ["H", "2i", 0.1114, 0.0428, 0.6443], ["H", "2i", 0.1482, 0.9539, 0.3846], ["H", "2i", 0.2158, 0.6605, 0.6219], ["H", "2i", 0.2951, 0.8497, 0.648], ["H", "2i", 0.3006, 0.2088, 0.4455], ["H", "2i", 0.331, 0.0543, 0.4495], ["H", "2i", 0.3741, 0.1544, 0.3513], ["Cl", "2i", 0.0127, 0.3364, 0.711], ["Cl", "2i", 0.0791, 0.9084, 0.1319], ["Cl", "2i", 0.1479, 0.5437, 0.0542], ["Cl", "2i", 0.211, 0.5398, 0.4376], ["Cl", "2i", 0.2195, 0.2339, 0.9312], ["Cl", "2i", 0.2577, 0.795, 0.907], ["Cl", "2i", 0.3225, 0.4872, 0.7881], ["Cl", "2i", 0.3558, 0.4066, 0.2104], ["Cl", "2i", 0.3819, 0.0904, 0.7263], ["Cl", "2i", 0.4748, 0.3359, 0.57]]}}, "values": {"formation_energy_eV_per_atom": -0.049, "energy_above_hull_meV_per_atom": 294, "cohesive_energy_eV_per_atom": 4.78, "band_gap_eV": 2.73, "gap_is_direct": true, "least_direct_gap_eV": 2.73, "density_g_per_cm3": 2.82, "volume_Å3_per_atom": 14.96, "magnetic_order": "none", "formation_energy_with_spin_orbit_eV_per_atom": -0.044, "band_gap_with_spin_orbit_eV": 2.58, "least_direct_gap_with_spin_orbit_eV": 2.58, "covalent_groups_of_non_metals_per_formula_unit": {"C7H8": 1, "C6Cl5": 2}, "dimensions_of_bonding": 0, "is_polar": false, "nearest_neighbours_Å": {"C–H": 1.08, "C–C": 1.39, "C–Cl": 1.72, "Au–C": 2.05, "Tl–Au": 2.91}, "neighbours": {"Tl": "1 Au at 2.91 Å and 5 Cl (2 at 3.30, 1 at 3.38 and 2 at 3.40 Å)", "Au": "2 C at 2.05 Å (177° apart) and 1 Tl at 2.91 Å [4 more C at 3.01 to 3.06 Å]", "C1, C2, C3, C5 and C7": "1 H at 1.08 to 1.09 Å and 2 C at 1.39 to 1.40 Å (C–C–C 119 to 121°)", "C4": "3 C (2 at 1.40 and 1 at 1.50 Å)", "C6, C8, C9, C11, C13, C14, C15, C16, C17 and C18": "2 C at 1.40 Å (119 to 123° apart) and 1 Cl at 1.72 to 1.74 Å", "C10": "3 H (2 at 1.09 and 1 at 1.10 Å) and 1 C at 1.50 Å", "C12 and C19": "2 C at 1.40 Å (116° apart) and 1 Au at 2.05 Å", "H1, H2, H3, H4, H5, H6, H7 and H8": "1 C at 1.08 to 1.10 Å", "Cl1, Cl3, Cl4, Cl6, Cl7, Cl8, Cl9 and Cl10": "1 C at 1.72 to 1.74 Å", "Cl2 and Cl5": "1 C at 1.73 to 1.74 Å and 1 Tl at 3.30 Å (C–Cl–Tl 89 to 90°)"}, "shortest_distances_of_other_pairs_Å": {"Tl–C": 3.25, "Au–Au": 3.36}, "lowest_mixture_of_other_formulas": [{"formula": "C", "share_of_atoms": 0.487}, {"formula": "HCl", "space_group": "Cmc2_1", "share_of_atoms": 0.41, "formation_energy_eV_per_atom": -0.632, "structure_is_from": "the Materials Project"}, {"formula": "Tl2Cl3", "space_group": "Pnma", "share_of_atoms": 0.051, "formation_energy_eV_per_atom": -1.147, "structure_is_from": "the Materials Project"}, {"formula": "TlAuCl4", "space_group": "C2/c", "share_of_atoms": 0.031, "formation_energy_eV_per_atom": -0.794, "structure_is_from": "the Materials Project"}, {"formula": "Au", "share_of_atoms": 0.021}], "energy_above_that_mixture_meV_per_atom": 294}, "measured": ["Measured at 223 K: a = 8.405 Å, b = 10.477 Å, c = 14.754 Å, α = 76.35°, β = 77.14° and γ = 80.21° (Inorganic Chemistry, 2007; COD 4307634). The relaxed volume is 4.5% smaller. In the measured cell, the relaxed fractional coordinates put every atom but H within 0.17 Å of its measured place, and every H within 0.37 Å. A measured place of H is often rough, above all where it was found with X-rays, which hardly see H and put it too near the atom that it is bonded to."], "notes_on_the_results": {"notes": ["DFT reaches this structure both by itself and after a learned potential has taken the relaxation's first steps. No distortion of lower symmetry was looked for, except any that an order of spins or orbitals brings, so the crystal may be unstable against one.", "The strongest bonds, judged by their lengths, form separate TlAuC₁₂Cl₁₀ and C₇H₈ groups, and the shortest contact between those is H–H at 2.51 Å. That joins two of one kind of part, and not parts of different kinds. Between atoms other than H it is C–C at 3.25 Å.", "The formation energy is relative to hcp Tl, fcc Au, graphite, H₂ molecules and Cl₂ molecules.", "No moments survive from a start with parallel spins.", "The band gap is direct, at the zone-boundary point k = (0, 0.5, 0.5). Here k is in the reciprocal axes of the conventional cell.", "Its band edges weren't searched for again with spin–orbit coupling, so its gap with that may be too wide."]}, "run_times": {"relaxation_and_ground_state": ["The learned potential PET-MAD, first guess at the structure, which DFT may not use (78 atoms): 40 s on 4 vCPUs (Intel Xeon).", "r²SCAN+rVV10 single point, 3 runs (78 atoms): from 28 s (8 k-points) to 34 s (12 k-points, spin-polarised) on 16 vCPUs (Intel Xeon), summing to 95 s.", "r²SCAN+rVV10 relaxation, 4 runs (78 atoms): from 18 s (12 k-points, 2 steps) to 70 s (12 k-points, 12 steps) on 16 vCPUs (Intel Xeon), summing to 3.3 min.", "r²SCAN+rVV10 single point with band energies, 2 runs (78 atoms, 12 k-points): 49 s (bands at 38 k-points) and 59 s (bands at 78 k-points) on 16 vCPUs (Intel Xeon).", "r²SCAN+rVV10+SOC single point with band energies (78 atoms, 8 k-points, bands at 11 k-points): 1.8 min on 16 vCPUs (Intel Xeon).", "Together these used 2.3 vCPU-hours."]}}